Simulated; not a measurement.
{"step": "Ru(acac)2* → Ru(acac)* + acac*", "abbreviations": {"acac": "acetylacetonate, C5H7O2"}, "face": "RuAl(100)", "about": "Part of a network of reactions for the thermal atomic layer deposition of RuAl on itself. The slab was cut from the crystal at rev-vdW-DF2's lattice (a = 2.993 Å), and is 8.8 Å thick, with its lowest 57% of atoms held and Al outermost. In rev-vdW-DF2 it had the lowest surface energy of 8 endings of 5 low-index faces that aren't polar, each in its smallest cell, at chemical potentials midway between those of the film's equilibria with its two neighbouring solids. In rev-vdW-DF2's tests of this slab with Cl, CO and an adatom, a finer k-mesh than the energies' moved an energy of adsorption by up to 0.02 eV (0.9%), a wider cell (where the site was the same) by 0.02 eV (0.9%), and more held layers by 0.02 eV (1.2%), where the percentages are of those energies' mean size.", "method": "Plane-wave PAW DFT in our DFT code. rev-vdW-DF2 made the structures and vibrations, from starts that learned potentials proposed, and r²SCAN+rVV10, optB88-vdW and RPBE are single points on those structures. optB88-vdW is close kin to rev-vdW-DF2, so their agreement shows little, and RPBE has no dispersion, so it binds large fragments too weakly. A star marks what is adsorbed. Each fragment is alone in its cell on a clean face, where a film that grows is crowded and rough. Energies are electronic, with no zero-point energy unless they say so. The slab is Al72Ru54, with its lowest 72 atoms held, in a cell of 1.61 nm² by 27.5 Å, with a dipole correction. Its k-mesh is 2×2 shifted for structures and 3×3 for energies, which are extrapolated from a Gaussian smearing of 0.2 eV. Each energy had a search for lower electronic states. rev-vdW-DF2's also tested for a magnet, and the other methods have spin only where it found one. Wavenumbers are with the slab held still, so by the reduced mass the stretch of a bond to one of its atoms is too low, by up to about half where that atom is much the lighter. Reactants and products are each at their lowest found, and apart, from runs that aren't among those timed here. Atoms count as bonded within 1.22 times the sum of their covalent radii plus 0.1 Å, and hollows of different stacking aren't told apart.", "search": "The learned potential PET-MAD began 32 scans, and refined the lowest, which it also tried at 24 other places. Another learned potential climbed from 32 copies of the lowest tops. A second search began from a low pose of Ru(acac)2* that DFT had relaxed. DFT tried 4 of the lowest paths, and a lower one may exist. Moves between sites and conformers are taken to be faster than the step. One calculator jumped between all these structures, which is the likely cause of any warning on its trajectory's energy.", "known_errors": ["Against 15 barriers of small molecules on Ru, Rh, Ir and NiAl, derived from measurements (three are those of functionals that match molecular beams, one of them RPBE), the mean absolute error was 0.41 eV (46% of the mean size) in rev-vdW-DF2, 0.50 (55%) in r²SCAN+rVV10, 0.35 (39%) in optB88-vdW and 0.16 (18%) in RPBE. On average rev-vdW-DF2 put the 7 from the gas 0.56 eV (77%) too low, the 5 splittings on the surface 0.29 eV (31%) too low and the 3 recombinations 0.28 eV (22%) too high. In rev-vdW-DF2, 29 differences between them of over 0.2 eV (0.87 on average) were 58% off, and 86% had the right sign. So rev-vdW-DF2 missed our pass mark (0.2 eV and 25%, with differences under 50% off and 85% right in sign). RPBE met it. Trends between faces are barely tested. No measured case had a halogen, a precursor or a large ligand, or was on Mo or a silicide.", "In all 26 whole reactions that were checked against tabulated enthalpies (of metal halides, carbonyls and RuO₄), all four methods put the way from the gaseous precursor to the film too far uphill, by a mean 1.6 to 1.9 eV a molecule (47% to 57% of the mean size). Their spread doesn't show this error, and how it's shared among the steps is unknown.", "A random 162 steps were searched again on PET-MAD alone, about three times as hard and from another seed. In rev-vdW-DF2 its top was over 0.1 eV lower (about 14% of a typical barrier) in 24, and that much higher in 11. Only 10 of the lower ones were converged saddles that lead to the products, and those were at most 0.5 eV lower.", "As a test of the program alone, VASP made r²SCAN+rVV10 single points on the same structures for 1099 steps of smaller fragments without spin. Its barriers differed from our DFT code's by a mean 0.004 eV (0.6% of their mean size), and by at most 0.03."], "outcome": "The top is a saddle that was converged on DFT's forces, with a negative curvature along its mode. DFT relaxations from its two sides gave the structures before and after it. Those could stop at 0.05 eV/Å, so either may be a shelf and no true minimum.", "top_above_the_reactants_eV": {"rev-vdW-DF2": 0.88, "r²SCAN+rVV10": 0.9, "optB88-vdW": 0.88, "RPBE": 0.66, "range": "0.24 eV, 29% of their mean size (0.02 eV without RPBE)"}, "reaction_energy_eV": {"rev-vdW-DF2": 0.44, "r²SCAN+rVV10": 0.81, "optB88-vdW": 0.41, "RPBE": 0.11, "range": "0.70 eV, 158% of their mean size (0.40 eV without RPBE)", "signs": "agree"}, "rates": {"about": "By transition-state theory, at kT/h over the highest in free energy of the top and the two sides, with no tunnelling, diffusion or count of equivalent paths. Where two fragments meet, a constant is per site, and is to be multiplied by both coverages. The adsorbate's atoms vibrate harmonically on a rigid slab, with imaginary modes and those under 50 cm⁻¹ raised to that, which understates the entropy of what is loosely bound.", "°C": [200, 300, 400], "forward": {"rev-vdW-DF2_zero_point_change_to_the_top_eV": -0.01, "rev-vdW-DF2_prefactor_over_the_top_at_300_°C_per_s": "2.0e+13", "log10_rate_constant_per_s": {"rev-vdW-DF2": [4.1, 5.7, 6.9], "r²SCAN+rVV10": [3.8, 5.5, 6.7], "optB88-vdW": [4.1, 5.7, 6.9], "RPBE": [6.4, 7.7, 8.5], "range": [2.6, 2.2, 1.8], "range_without_RPBE": [0.3, 0.2, 0.2]}}, "backward": {"rev-vdW-DF2_zero_point_change_to_the_top_eV": 0.04, "rev-vdW-DF2_prefactor_over_the_top_at_300_°C_per_s": "1.5e+13", "log10_rate_constant_per_s": {"rev-vdW-DF2": [8.1, 9.0, 9.7], "r²SCAN+rVV10": [11.8, 12.1, 12.3], "optB88-vdW": [7.8, 8.8, 9.5], "RPBE": [7.0, 8.1, 8.9], "range": [4.8, 4.0, 3.4], "range_without_RPBE": [4.0, 3.3, 2.8]}}}, "in_rev-vdW-DF2": {"apart": {"Ru(acac)2*": "Ru to 2 Al; O to 1 Al (×4)", "Ru(acac)*": "Ru to 4 Al and 1 Ru; O to 1 Al (×2)", "acac*": "O to 1 Al (×2); C to 1 Al (×2)"}, "along_the_path": {"before": {"eV_against_the_top_on_the_structures_mesh": -0.9, "parting_Ru1–C22_Å": 2.26, "bonded": "Ru to 2 Al; O to 1 Al (×4)"}, "top": {"eV_against_the_top_on_the_structures_mesh": 0.0, "parting_Ru1–C22_Å": 3.15, "bonded": "Ru to 4 Al and 1 Ru; O to 1 Al (×4)"}, "after": {"eV_against_the_top_on_the_structures_mesh": -0.17, "parting_Ru1–C22_Å": 4.12, "bonded": "Ru to 4 Al and 1 Ru; O to 1 Al (×4)"}}, "at_the_top": {"bonds_to_the_slab_Å": {"Ru1–Al(s)": [2.37, 2.42, 2.79, 2.87], "Ru1–Ru(s)": [2.61], "O7–Al(s)": [1.82], "O15–Al(s)": [1.83], "O21–Al(s)": [1.83], "O29–Al(s)": [1.83]}, "own_bonds_Å": {"Ru1–C6": 2.16, "C2–C6": 1.51, "C6–O7": 1.36, "Ru1–C8": 2.28, "C6–C8": 1.45, "C8–C10": 1.4, "C10–C11": 1.5, "C10–O15": 1.32, "C16–C20": 1.5, "C20–O21": 1.29, "C20–C22": 1.41, "C22–C24": 1.41, "C24–C25": 1.5, "C24–O29": 1.29}, "bader_charge_e": -3.64, "bader_charges_e": {"Ru1": -0.96, "C2": 0.04, "C6": 0.51, "O7": -1.31, "C8": -0.12, "C10": 0.64, "C11": 0.03, "O15": -1.35, "C16": 0.02, "C20": 0.75, "O21": -1.35, "C22": -0.05, "C24": 0.74, "C25": 0.02, "O29": -1.35}, "work_function_eV": {"clean": 3.39, "with_it": 3.23}, "d_band_centre_of_the_bonded_atoms_when_clean_eV": -1.23, "largest_move_of_a_slab_atom_Å": 0.27, "wavenumbers_cm-1": "59i 54 63 66 78 88 92 100 116 125 136 144 162 166 171 179 187 194 223 229 260 292 299 316 336 374 378 398 418 465 483 516 524 573 588 611 625 785 823 845 894 917 931 973 987 992 995 998 1003 1008 1014 1114 1179 1199 1240 1266 1335 1337 1340 1341 1344 1370 1399 1401 1410 1417 1418 1423 1430 1432 1471 1487 1500 2910 2912 2912 2919 2962 2969 2971 2980 3031 3036 3048 3050 3054 3103", "structure_Å": "Ru1 0.00 0.00 1.46; C2 2.09 0.96 3.71; H3 2.94 0.63 4.34; H4 2.46 1.77 3.06; H5 1.31 1.37 4.37; C6 1.60 -0.20 2.89; O7 2.56 -0.71 2.07; C8 0.52 -1.00 3.43; H9 0.02 -0.56 4.30; C10 -0.04 -2.20 2.98; C11 -1.18 -2.83 3.73; H12 -0.85 -3.81 4.11; H13 -2.02 -3.04 3.04; H14 -1.54 -2.22 4.57; O15 0.44 -2.97 2.02; C16 -3.45 0.04 3.62; H17 -3.66 -0.77 2.90; H18 -2.76 -0.32 4.39; H19 -4.41 0.31 4.09; C20 -2.92 1.24 2.89; O21 -3.70 1.71 1.97; C22 -1.73 1.86 3.31; H23 -1.24 1.40 4.17; C24 -1.26 3.14 2.94; C25 -0.19 3.82 3.74; H26 0.70 3.96 3.10; H27 -0.54 4.83 4.02; H28 0.10 3.27 4.65; O29 -1.72 3.83 1.96; Ru(s) 0.32 -0.42 -1.10; Al(s) 0.40 1.89 0.09; Al(s) 2.48 -0.44 0.27; Al(s) -1.95 -0.50 0.11; Al(s) 0.33 -2.57 0.24; Al(s) -3.90 1.72 0.15; Al(s) -1.80 3.82 0.13"}}, "notes": ["Whatever has over nine atoms other than H is in a wider cell than the rest. Each energy is taken against its own cell's clean slab."], "run_times": ["a search for a fragment's poses with the learned potential PET-MAD (155 atoms): 2,063 s on 16 vCPUs (AMD EPYC).", "a search for a step's saddles with the learned potential PET-MAD, 2 runs (155 atoms): 3,004 to 3,041 s each on 16 vCPUs (AMD EPYC).", "rev-vdW-DF2 search for a saddle and its ends in our DFT code, with the learned potential PET-MAD choosing the steps, 4 runs (155 atoms): 1,043 to 8,775 s each on 16 vCPUs (AMD EPYC, Intel Xeon).", "rev-vdW-DF2 relaxation of a slab in our DFT code (126 atoms): 84 s on 16 vCPUs (AMD EPYC).", "rev-vdW-DF2 single point on a slab in our DFT code, with a search for lower electronic states, 3 runs (126 to 155 atoms): 52 to 855 s each on 16 vCPUs (AMD EPYC).", "r²SCAN+rVV10 single point on a slab in our DFT code, with a search for lower electronic states, 2 runs (126 to 155 atoms): 325 to 414 s each on 16 vCPUs (AMD EPYC, Intel Xeon).", "optB88-vdW single point on a slab in our DFT code, with a search for lower electronic states, 2 runs (126 to 155 atoms): 91 to 341 s each on 16 vCPUs (AMD EPYC, Intel Xeon).", "RPBE single point on a slab in our DFT code, with a search for lower electronic states, 2 runs (126 to 155 atoms): 63 to 91 s each on 16 vCPUs (AMD EPYC).", "searches for saddles and their ends with a learned potential, and not DFT (155 atoms): 24 s on one shared H100.", "rev-vdW-DF2 relaxation of a held top in our DFT code, with the learned potential PET-MAD choosing the steps (155 atoms): 249 s on 16 vCPUs (AMD EPYC).", "rev-vdW-DF2 force constants of an adsorbate by finite differences in our DFT code, 5 runs (155 atoms): 939 to 3,471 s each on 16 vCPUs (AMD EPYC, Intel Xeon)."]}